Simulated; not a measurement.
{"formula": "Tl2Nb3Br9", "space_group": "C2/m", "property": "relaxed structure and formation energy", "method": {"name": "r²SCAN+rVV10", "program": "our DFT code", "known_error": "On compounds with a large volume per atom in our tests, it missed measured formation enthalpies by 0.06 eV per atom and volumes by 1.7% on average. Its competing phases and elements may have used any of our builds. Put on one zero, their energies agreed within 0.13 meV per atom in nine of ten, but about one magnetic run in fifty ended in another state."}, "notes": ["The values with spin–orbit coupling rest on a further run, with no atom moved. All the others leave it out. In our tests on six compounds, our DFT code and VASP differed by 0.01 eV per atom on average in the coupling's effect on the formation energy.", "The hull is built from a list of measured and predicted phases of these elements, in the same method. Most of those were relaxed by a learned potential and then loosely by DFT, which in a few left the potential's cell as it was.", "In our tests the cohesive energies of 22 transition metals missed by 0.4 eV per atom on average, and a compound carries its elements' errors in proportion.", "Without spin–orbit coupling, which lowers free atoms of Tl, Pb, Bi and Po, the cohesive energy is too high.", "A label such as Nb1 counts that element's sites, in the structure's order.", "Our list of phases has no other structure of this formula, so none was compared."], "caution": "Some of these results are doubtful; see the notes after them.", "values": {"formation_energy_eV_per_atom": -1.055, "energy_above_hull_meV_per_atom": 0, "cohesive_energy_eV_per_atom": 3.8, "band_gap_eV": 1.08, "gap_is_direct": false, "least_direct_gap_eV": 1.11, "density_g_per_cm3": 5.82, "volume_Å3_per_atom": 28.64, "magnetic_order": "none", "formation_energy_with_spin_orbit_eV_per_atom": -1.029, "band_gap_with_spin_orbit_eV": 1.07, "least_direct_gap_with_spin_orbit_eV": 1.11, "dimensions_of_bonding": 3, "is_polar": false, "nearest_neighbours_Å": {"Nb–Br": 2.6, "Tl–Br": 3.18}, "neighbours": {"Tl": "6 Br at 3.18 to 3.61 Å [3 more Br at 3.84 to 3.96 Å]", "Nb1 and Nb2": "5 Br at 2.60 to 2.84 Å and 4 Nb at 2.94 to 2.96 Å", "Br1": "2 Nb at 2.60 Å (69° apart) and 2 Tl at 3.61 Å", "Br2 and Br4": "2 Nb at 2.60 to 2.63 Å (68 to 69° apart)", "Br3": "1 Nb at 2.80 Å and 2 Tl at 3.18 Å", "Br5": "1 Nb at 2.84 Å and 3 Tl (1 at 3.18, 1 at 3.20 and 1 at 3.36 Å)", "Br6": "2 Nb at 2.60 Å (69° apart) and 1 Tl at 3.58 Å"}, "lowest_mixture_of_other_formulas": [{"formula": "Nb3Br8", "space_group": "R-3m", "share_of_atoms": 0.688, "formation_energy_eV_per_atom": -1.123, "structure_is_from": "the Materials Project"}, {"formula": "TlBr", "space_group": "Pm-3m", "share_of_atoms": 0.286, "formation_energy_eV_per_atom": -0.954, "structure_is_from": "the Materials Project"}, {"formula": "Nb", "share_of_atoms": 0.027}], "energy_above_that_mixture_meV_per_atom": -11}, "measured": ["Measured at an unlisted temperature: a = 11.140 Å, b = 16.250 Å, c = 10.067 Å and β = 117.68° (Zeitschrift für Kristallographie 210, 608, 1995; COD 8104138). The relaxed volume is 0.6% smaller. In the measured cell, the relaxed fractional coordinates put every atom within 0.04 Å of its measured place.", "Measured: volume 28.82 Å³/atom (diffraction)."], "structure": {"cell": {"a": 11.175, "b": 16.192, "c": 10, "beta": 117.56}, "sites": [["Tl", "8j", 0.097, 0.1541, 0.3353], ["Nb", "4i", 0.3978, 0, 0.1311], ["Nb", "8j", 0.1304, 0.4092, 0.1392], ["Br", "4g", 0, 0.2767, 0], ["Br", "4i", 0.1752, 0, 0.6578], ["Br", "4i", 0.258, 0, 0.3016], ["Br", "8j", 0.0356, 0.3881, 0.3299], ["Br", "8j", 0.1936, 0.2161, 0.6736], ["Br", "8j", 0.2167, 0.1126, 0.9906]], "relaxed_in": "r²SCAN+rVV10", "before_relaxation": {"source": "a measured one from the Crystallography Open Database", "space_group": "C2/m", "cell": {"a": 11.14, "b": 16.25, "c": 10.067, "beta": 117.68}, "sites": [["Tl", "8j", 0.099, 0.1536, 0.3356], ["Nb", "4i", 0.3972, 0, 0.1304], ["Nb", "8j", 0.1319, 0.4089, 0.1397], ["Br", "4g", 0, 0.2781, 0], ["Br", "4i", 0.1752, 0, 0.6597], ["Br", "4i", 0.2588, 0, 0.2987], ["Br", "8j", 0.0355, 0.389, 0.3276], ["Br", "8j", 0.1932, 0.2142, 0.6754], ["Br", "8j", 0.2165, 0.1121, 0.9899]]}}, "notes_on_the_results": {"notes": ["DFT reaches this structure both by itself and after a learned potential has taken the relaxation's first steps. No distortion of lower symmetry was looked for, except any that an order of spins or orbitals brings, so the crystal may be unstable against one.", "Through its 6 Br, Tl shares edges with 2 Tl and 2 Nb, and corners with 4 Tl (Tl–Br–Tl 103 to 156°) and 4 Nb. Through its 5 Br, Nb1 shares corners with 4 Tl and 4 Nb (Nb–Br–Nb 69°). Through its 5 Br, Nb2 shares edges with 2 Tl, and corners with 2 Tl and 4 Nb (Nb–Br–Nb 68 to 69°).", "The formation energy is relative to hcp Tl, bcc Nb and solid Br₂.", "No lower state came from starting with parallel or opposed spins.", "The band gap is indirect, from Γ to a point near k = (0.17, 1, 0.19). The least direct gap lies at Γ. Here k is in the reciprocal axes of the conventional cell.", "At its size, the gap in r²SCAN+rVV10 is typically 20 to 40% too narrow, by our tests, and can be under half the real one."]}, "run_times": {"relaxation_and_ground_state": ["Our DFT code, r²SCAN+rVV10 single point, 3 runs (28 atoms, spin-polarised): from 16 s (18 k-points) to 16 s (8 k-points, light settings) on 16 vCPUs (AMD EPYC), summing to 48 s.", "Our DFT code, r²SCAN+rVV10 single point, 2 runs (28 atoms, 8 k-points): 15 s (light settings) and 17 s on 4 vCPUs (AMD EPYC).", "Our DFT code, r²SCAN+rVV10 relaxation, 4 runs (28 atoms): from 11 s (18 k-points, 2 steps) to 31 s (18 k-points, 8 steps) on 16 vCPUs (AMD EPYC), summing to 71 s.", "Our DFT code, r²SCAN+rVV10 single point with band energies, 2 runs (28 atoms, 18 k-points): 23 s (bands at 37 k-points) and 34 s (bands at 55 k-points) on 16 vCPUs (AMD EPYC).", "Our DFT code, r²SCAN+rVV10+SOC single point with band energies (28 atoms, 8 k-points, bands at 13 k-points): 30 s on 16 vCPUs (AMD EPYC).", "Together these used 57 vCPU-minutes."]}}